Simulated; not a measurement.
{"pair": "He–N", "atomic_numbers": [2, 7], "series": ["Short-range repulsion between He and another atom", "Short-range repulsion between N and another atom"], "about": "The energy of two neutral atoms as they're pushed together, over that of the separate atoms in the same method. It sets how an ion scatters and slows in plasma etching, sputtering and implantation. Each value is that of the lowest electronic state found with the nuclei at rest. A real collision can be too fast to stay in that state, and can eject electrons, and in a solid the neighbours change the last few eV.", "method": "All-electron calculations in PySCF, spin-unrestricted, with scalar relativity (spin-free X2C), Gaussian nuclei, density fitting and no spin–orbit coupling. The basis is Dyall's uncontracted all-electron triple-zeta one, to which we added even-tempered diffuse functions, and d and f functions in its gaps. It has no counterpoise correction. Of the functionals, r²SCAN is the main one, and only ωB97M-V has a term for dispersion.", "search": "At each distance r²SCAN searched the spins and the numbers of filled σ, π, δ and φ orbitals, in the like double-zeta basis, with real orbitals and the symmetry C2v. It moved one electron at a time, tried the neighbouring distances' configurations and orbitals, and tried opposite spins on the two atoms. The other methods ranked up to twelve of its configurations within 2 eV of its lowest, in that basis. Its own lowest few and each of theirs were then run in the triple-zeta basis, where each method gives its lowest. They all start from r²SCAN's orbitals, so they can miss a state that it puts higher or lacks, as where Hartree–Fock would part the two spins further, or slide into another of the same symmetry. No solution's stability was tested, so one may be a saddle point, and too high. For each free atom, up to eight within 2 eV were run in every method. A d-block atom was also run from every high-spin filling of its s and d orbitals, and of their hybrids. Under about 100 eV, Hartree–Fock then made a like search of its own for the pair, and gives the lower of its two results. MP2 and CCSD(T) weren't run on that search's states.", "correlated_methods": "CCSD(T) is unrestricted MP2 in the triple-zeta basis, plus the difference between CCSD(T) and MP2 in the double-zeta one, without its highest empty orbitals. For the pair it's the lowest over the configurations that are lowest in r²SCAN, ωB97M-V or MP2. A run with an amplitude over 0.6 has broken down, and isn't counted, for the pair or for an atom. CCSD(T) also needs the same Hartree–Fock determinant in both bases. So under 100 eV it isn't given where a jump in the difference between their MP2 correlation energies suggests otherwise, as at about 0.2% of points. MP2 and CCSD(T) correlate all 9 electrons.", "formulas": "ZBL, Kr–C and Molière aren't calculations of this pair. They're the general screened Coulomb formulas that simulators of sputtering and implantation use, with the last two on Firsov's screening length, as in SDTrimSP's manual (Mutzke et al., report IPP 2019-02).", "numerical_checks": "A sample of 89 pairs was searched again, about twice as widely. Atoms with open d shells are the hardest to search, and there is one such atom in 39 of those pairs, and two in 14. Of the sample's 1845 distances, the second search was over 0.05 eV lower at 5 (at worst by 0.08 eV, for Mg–La at 2.2 Å, or 4% of its energy of 2.11 eV), and the first at 4 (at worst by 0.12 eV, for Br–Zr at 2 Å, or 7.1% of its energy of -1.67 eV). At 24 test geometries of 12 pairs, a much finer grid, exact integrals on the same density, and dropping fewer nearly dependent functions each moved r²SCAN's repulsion by at most 0.004 eV, and at most 0.7%.", "lab_check": "This sort of pair hasn't been checked against measurements, which we have only for pairs of noble gases. Pairs of noble gases missed our check against 26 curves of 14 pairs, which were fitted to the scattering of fast beams between 1954 and 1974, and mostly come from one review (Leonas, Sov. Phys. Usp. 15, 266 (1973)). At the middles of those curves, from 0.4 to 78 eV, r²SCAN's closest approach is off by a mean 5.4% (the mark was 5%, the signed mean is +3.7% and the worst 13%), CCSD(T)'s by 5.4% and the ZBL formula's by 9.7%. In its changes between pairs, of a mean 0.61 Å, r²SCAN is off by 21% (the mark was a third), with the right sign in 219 of the 222 over 0.1 Å.", "free_atoms_in_r²SCAN": {"He": {"spin": 0, "highest_filled_level_eV": -16.54}, "N": {"spin": 3, "highest_filled_level_eV": -8.89}}, "energies_eV": [{"distance_Å": 0.05, "r²SCAN": 3041.4, "LDA": 3042.5, "PBE0": 3041.6, "ωB97M-V": 3041.1, "Hartree–Fock": 3044.0, "MP2": 3041.6, "CCSD(T)": 3042.0, "ZBL": 2960.2, "Kr–C": 3123.6, "Molière": 2980.5}, {"distance_Å": 0.07, "r²SCAN": 1969.4, "LDA": 1969.7, "PBE0": 1969.5, "ωB97M-V": 1969.3, "Hartree–Fock": 1972.1, "MP2": 1969.7, "CCSD(T)": 1970.0, "ZBL": 1899.3, "Kr–C": 2031.4, "Molière": 1932.4}, {"distance_Å": 0.1, "r²SCAN": 1208.3, "LDA": 1207.8, "PBE0": 1208.5, "ωB97M-V": 1208.5, "Hartree–Fock": 1211.3, "MP2": 1208.8, "CCSD(T)": 1209.2, "ZBL": 1146.1, "Kr–C": 1245.3, "Molière": 1185.0}, {"distance_Å": 0.125, "r²SCAN": 873.9, "LDA": 872.9, "PBE0": 874.1, "ωB97M-V": 874.3, "Hartree–Fock": 877.0, "MP2": 874.6, "CCSD(T)": 874.9, "ZBL": 817.4, "Kr–C": 897.9, "Molière": 855.9}, {"distance_Å": 0.15, "r²SCAN": 660.5, "LDA": 659.4, "PBE0": 660.8, "ωB97M-V": 661.0, "Hartree–Fock": 663.7, "MP2": 661.4, "CCSD(T)": 661.7, "ZBL": 611.1, "Kr–C": 678.0, "Molière": 647.4}, {"distance_Å": 0.2, "r²SCAN": 406.6, "LDA": 405.4, "PBE0": 406.8, "ωB97M-V": 406.9, "Hartree–Fock": 409.5, "MP2": 407.4, "CCSD(T)": 407.7, "ZBL": 374.1, "Kr–C": 423.5, "Molière": 405.3}, {"distance_Å": 0.25, "r²SCAN": 263.9, "LDA": 262.8, "PBE0": 264.0, "ωB97M-V": 264.1, "Hartree–Fock": 266.4, "MP2": 264.5, "CCSD(T)": 264.7, "ZBL": 247.5, "Kr–C": 286.5, "Molière": 274.7}, {"distance_Å": 0.3, "r²SCAN": 176.3, "LDA": 175.4, "PBE0": 176.4, "ωB97M-V": 176.4, "Hartree–Fock": 178.4, "MP2": 176.8, "CCSD(T)": 177.0, "ZBL": 172.4, "Kr–C": 204.3, "Molière": 196.5}, {"distance_Å": 0.35, "r²SCAN": 120.2, "LDA": 119.3, "PBE0": 120.1, "ωB97M-V": 120.1, "Hartree–Fock": 122.0, "MP2": 120.5, "CCSD(T)": 120.7, "ZBL": 124.5, "Kr–C": 151.2, "Molière": 146.3}, {"distance_Å": 0.4, "r²SCAN": 83.1, "LDA": 82.23, "PBE0": 83.05, "ωB97M-V": 83.04, "Hartree–Fock": 84.77, "MP2": 83.32, "CCSD(T)": 83.52, "ZBL": 92.4, "Kr–C": 115.1, "Molière": 112.4}, {"distance_Å": 0.45, "r²SCAN": 58.21, "LDA": 57.32, "PBE0": 58.12, "ωB97M-V": 58.12, "Hartree–Fock": 59.77, "MP2": 58.37, "CCSD(T)": 58.57, "ZBL": 70.14, "Kr–C": 89.5, "Molière": 88.42}, {"distance_Å": 0.5, "r²SCAN": 41.27, "LDA": 40.36, "PBE0": 41.15, "ωB97M-V": 41.17, "Hartree–Fock": 42.77, "MP2": 41.41, "CCSD(T)": 41.6, "ZBL": 54.23, "Kr–C": 70.81, "Molière": 70.99}, {"distance_Å": 0.6, "r²SCAN": 21.63, "LDA": 20.65, "PBE0": 21.46, "ωB97M-V": 21.51, "Hartree–Fock": 23.09, "MP2": 21.76, "CCSD(T)": 21.92, "ZBL": 33.9, "Kr–C": 46.12, "Molière": 47.93}, {"distance_Å": 0.7, "r²SCAN": 12.23, "LDA": 11.2, "PBE0": 12.03, "ωB97M-V": 12.12, "Hartree–Fock": 13.73, "MP2": 12.4, "CCSD(T)": 12.52, "ZBL": 22.2, "Kr–C": 31.29, "Molière": 33.87}, {"distance_Å": 0.8, "r²SCAN": 7.716, "LDA": 6.674, "PBE0": 7.505, "ωB97M-V": 7.606, "Hartree–Fock": 9.277, "MP2": 7.956, "CCSD(T)": 8.022, "ZBL": 15.08, "Kr–C": 21.9, "Molière": 24.7}, {"distance_Å": 0.9, "r²SCAN": 5.535, "LDA": 4.512, "PBE0": 5.328, "ωB97M-V": 5.42, "Hartree–Fock": 7.135, "MP2": 5.848, "CCSD(T)": 5.854, "ZBL": 10.54, "Kr–C": 15.71, "Molière": 18.43}, {"distance_Å": 1.0, "r²SCAN": 4.456, "LDA": 3.476, "PBE0": 4.254, "ωB97M-V": 4.316, "Hartree–Fock": 6.035, "MP2": 4.825, "CCSD(T)": 4.765, "ZBL": 7.532, "Kr–C": 11.51, "Molière": 13.99}, {"distance_Å": 1.1, "r²SCAN": 3.898, "LDA": 2.978, "PBE0": 3.695, "ωB97M-V": 3.715, "Hartree–Fock": 5.387, "MP2": 4.289, "CCSD(T)": 4.169, "ZBL": 5.487, "Kr–C": 8.58, "Molière": 10.76}, {"distance_Å": 1.2, "r²SCAN": 3.597, "LDA": 2.746, "PBE0": 3.385, "ωB97M-V": 3.359, "Hartree–Fock": 4.945, "MP2": 3.971, "CCSD(T)": 3.802, "ZBL": 4.059, "Kr–C": 6.493, "Molière": 8.356}, {"distance_Å": 1.3, "r²SCAN": 3.238, "LDA": 2.653, "PBE0": 3.185, "ωB97M-V": 3.136, "Hartree–Fock": 3.756, "MP2": 3.455, "CCSD(T)": 3.442, "ZBL": 3.043, "Kr–C": 4.977, "Molière": 6.542}, {"distance_Å": 1.4, "r²SCAN": 2.317, "LDA": 1.896, "PBE0": 2.264, "ωB97M-V": 2.354, "Hartree–Fock": 2.695, "MP2": 2.458, "CCSD(T)": 2.448, "ZBL": 2.307, "Kr–C": 3.858, "Molière": 5.156}, {"distance_Å": 1.5, "r²SCAN": 1.647, "LDA": 1.289, "PBE0": 1.597, "ωB97M-V": 1.661, "Hartree–Fock": 1.918, "MP2": 1.734, "CCSD(T)": 1.726, "ZBL": 1.767, "Kr–C": 3.02, "Molière": 4.086}, {"distance_Å": 1.6, "r²SCAN": 1.163, "LDA": 0.862, "PBE0": 1.119, "ωB97M-V": 1.163, "Hartree–Fock": 1.355, "MP2": 1.213, "CCSD(T)": 1.207, "ZBL": 1.365, "Kr–C": 2.383, "Molière": 3.253}, {"distance_Å": 1.8, "r²SCAN": 0.571, "LDA": 0.362, "PBE0": 0.537, "ωB97M-V": 0.557, "Hartree–Fock": 0.665, "MP2": 0.58, "CCSD(T)": 0.577, "ZBL": 0.835, "Kr–C": 1.516, "Molière": 2.087}, {"distance_Å": 2.0, "r²SCAN": 0.276, "LDA": 0.133, "PBE0": 0.25, "ωB97M-V": 0.259, "Hartree–Fock": 0.32, "MP2": 0.269, "CCSD(T)": 0.267, "ZBL": 0.525, "Kr–C": 0.986, "Molière": 1.355}, {"distance_Å": 2.2, "r²SCAN": 0.132, "LDA": 0.034, "PBE0": 0.112, "ωB97M-V": 0.116, "Hartree–Fock": 0.152, "MP2": 0.12, "CCSD(T)": 0.119, "ZBL": 0.338, "Kr–C": 0.653, "Molière": 0.889}, {"distance_Å": 2.4, "r²SCAN": 0.063, "LDA": -0.003, "PBE0": 0.048, "ωB97M-V": 0.051, "Hartree–Fock": 0.071, "MP2": 0.051, "CCSD(T)": 0.051, "ZBL": 0.223, "Kr–C": 0.438, "Molière": 0.589}, {"distance_Å": 2.6, "r²SCAN": 0.03, "LDA": -0.015, "PBE0": 0.018, "ωB97M-V": 0.021, "Hartree–Fock": 0.033, "MP2": 0.02, "CCSD(T)": 0.02, "ZBL": 0.15, "Kr–C": 0.297, "Molière": 0.392}], "closest_approach": {"about": "The turning point of a head-on collision with that energy in the centre-of-mass frame, by interpolating each method's energies.", "values": [{"energy_eV": 1, "distance_Å": {"r²SCAN": 1.643, "LDA": 1.564, "PBE0": 1.631, "ωB97M-V": 1.641, "Hartree–Fock": 1.686, "MP2": 1.653, "CCSD(T)": 1.652, "ZBL": 1.725, "Kr–C": 1.994, "Molière": 2.144}, "formulas'_errors_in_%_of_r²SCAN's_distance": {"ZBL": 5.0, "Kr–C": 21.3, "Molière": 30.5}, "of_the_methods_but_Hartree–Fock": {"spread_in_%_of_r²SCAN's_distance": 5.4, "against_ZBL": "all stop the atoms closer together"}}, {"energy_eV": 3, "distance_Å": {"r²SCAN": 1.33, "LDA": 1.093, "PBE0": 1.327, "ωB97M-V": 1.324, "Hartree–Fock": 1.368, "MP2": 1.347, "CCSD(T)": 1.347, "ZBL": 1.305, "Kr–C": 1.503, "Molière": 1.636}, "formulas'_errors_in_%_of_r²SCAN's_distance": {"ZBL": -1.9, "Kr–C": 13.0, "Molière": 23.0}, "of_the_methods_but_Hartree–Fock": {"spread_in_%_of_r²SCAN's_distance": 19.1, "against_ZBL": "they disagree on the sign"}}, {"energy_eV": 10, "distance_Å": {"r²SCAN": 0.741, "LDA": 0.72, "PBE0": 0.736, "ωB97M-V": 0.738, "Hartree–Fock": 0.778, "MP2": 0.745, "CCSD(T)": 0.747, "ZBL": 0.915, "Kr–C": 1.047, "Molière": 1.129}, "formulas'_errors_in_%_of_r²SCAN's_distance": {"ZBL": 23.6, "Kr–C": 41.4, "Molière": 52.4}, "of_the_methods_but_Hartree–Fock": {"spread_in_%_of_r²SCAN's_distance": 3.6, "against_ZBL": "all stop the atoms closer together"}}, {"energy_eV": 30, "distance_Å": {"r²SCAN": 0.548, "LDA": 0.543, "PBE0": 0.547, "ωB97M-V": 0.547, "Hartree–Fock": 0.556, "MP2": 0.549, "CCSD(T)": 0.549, "ZBL": 0.628, "Kr–C": 0.711, "Molière": 0.737}, "formulas'_errors_in_%_of_r²SCAN's_distance": {"ZBL": 14.6, "Kr–C": 29.8, "Molière": 34.6}, "of_the_methods_but_Hartree–Fock": {"spread_in_%_of_r²SCAN's_distance": 1.1, "against_ZBL": "all stop the atoms closer together"}}, {"energy_eV": 100, "distance_Å": {"r²SCAN": 0.3747, "LDA": 0.3735, "PBE0": 0.3746, "ωB97M-V": 0.3746, "Hartree–Fock": 0.377, "MP2": 0.375, "CCSD(T)": 0.3753, "ZBL": 0.3863, "Kr–C": 0.4275, "Molière": 0.4237}, "formulas'_errors_in_%_of_r²SCAN's_distance": {"ZBL": 3.1, "Kr–C": 14.1, "Molière": 13.1}, "of_the_methods_but_Hartree–Fock": {"spread_in_%_of_r²SCAN's_distance": 0.5, "against_ZBL": "all stop the atoms closer together"}}, {"energy_eV": 300, "distance_Å": {"r²SCAN": 0.2347, "LDA": 0.2343, "PBE0": 0.2348, "ωB97M-V": 0.2348, "Hartree–Fock": 0.2357, "MP2": 0.235, "CCSD(T)": 0.2351, "ZBL": 0.2258, "Kr–C": 0.2437, "Molière": 0.238}, "formulas'_errors_in_%_of_r²SCAN's_distance": {"ZBL": -3.8, "Kr–C": 3.8, "Molière": 1.4}, "of_the_methods_but_Hartree–Fock": {"spread_in_%_of_r²SCAN's_distance": 0.3, "against_ZBL": "all stop the atoms farther apart"}}, {"energy_eV": 1000, "distance_Å": {"r²SCAN": 0.1141, "LDA": 0.114, "PBE0": 0.1141, "ωB97M-V": 0.1141, "Hartree–Fock": 0.1143, "MP2": 0.1141, "CCSD(T)": 0.1142, "ZBL": 0.1096, "Kr–C": 0.1163, "Molière": 0.1125}, "formulas'_errors_in_%_of_r²SCAN's_distance": {"ZBL": -4.0, "Kr–C": 1.9, "Molière": -1.4}, "of_the_methods_but_Hartree–Fock": {"spread_in_%_of_r²SCAN's_distance": 0.1, "against_ZBL": "all stop the atoms farther apart"}}, {"energy_eV": 3000, "distance_Å": {"r²SCAN": 0.0505, "LDA": 0.0506, "PBE0": 0.0506, "ωB97M-V": 0.0505, "Hartree–Fock": 0.0506, "MP2": 0.0506, "CCSD(T)": 0.0506, "ZBL": 0.0495, "Kr–C": 0.0517, "Molière": 0.0497}, "formulas'_errors_in_%_of_r²SCAN's_distance": {"ZBL": -2.1, "Kr–C": 2.2, "Molière": -1.6}, "of_the_methods_but_Hartree–Fock": {"spread_in_%_of_r²SCAN's_distance": 0.0, "against_ZBL": "all stop the atoms farther apart"}}]}, "momentum_transfer_cross_section": {"about": "The classical scattering integral of 1 − cos θ over the impact area, at that energy in the centre-of-mass frame, by our own quadrature. A calculated curve counts only where it's positive, so the pair's attraction is left out. The nuclear stopping is the energy that the moving atom loses to one at rest, integrated over the impact area, and so is that area times half its loss in a head-on collision. It's for the elements' mean masses, and leaves out electronic stopping.", "values": [{"energy_eV": 100, "area_Å²": {"r²SCAN": 0.571, "LDA": 0.566, "PBE0": 0.57, "ωB97M-V": 0.57, "Hartree–Fock": 0.581, "MP2": 0.572, "CCSD(T)": 0.573, "ZBL": 0.668, "Kr–C": 0.839, "Molière": 0.859}, "formulas'_errors_in_%_of_r²SCAN's_area": {"ZBL": 17.1, "Kr–C": 47.0, "Molière": 50.6}, "nuclear_stopping": {"He on N": {"energy_in_the_laboratory_eV": 129, "eV_Å²": {"r²SCAN": 25.4, "ZBL": 29.7}}, "N on He": {"energy_in_the_laboratory_eV": 450, "eV_Å²": {"r²SCAN": 88.8, "ZBL": 104.0}}}}, {"energy_eV": 300, "area_Å²": {"r²SCAN": 0.255, "LDA": 0.254, "PBE0": 0.255, "ωB97M-V": 0.255, "Hartree–Fock": 0.257, "MP2": 0.255, "CCSD(T)": 0.255, "ZBL": 0.253, "Kr–C": 0.303, "Molière": 0.294}, "formulas'_errors_in_%_of_r²SCAN's_area": {"ZBL": -0.8, "Kr–C": 18.8, "Molière": 15.4}, "nuclear_stopping": {"He on N": {"energy_in_the_laboratory_eV": 386, "eV_Å²": {"r²SCAN": 33.9, "ZBL": 33.7}}, "N on He": {"energy_in_the_laboratory_eV": 1350, "eV_Å²": {"r²SCAN": 119.0, "ZBL": 118.0}}}}, {"energy_eV": 1000, "area_Å²": {"r²SCAN": 0.0758, "LDA": 0.0757, "PBE0": 0.0758, "ωB97M-V": 0.0759, "Hartree–Fock": 0.0763, "MP2": 0.0759, "CCSD(T)": 0.076, "ZBL": 0.0697, "Kr–C": 0.0802, "Molière": 0.0761}, "formulas'_errors_in_%_of_r²SCAN's_area": {"ZBL": -8.0, "Kr–C": 5.9, "Molière": 0.4}, "nuclear_stopping": {"He on N": {"energy_in_the_laboratory_eV": 1286, "eV_Å²": {"r²SCAN": 33.7, "ZBL": 31.0}}, "N on He": {"energy_in_the_laboratory_eV": 4499, "eV_Å²": {"r²SCAN": 118.0, "ZBL": 108.0}}}}, {"energy_eV": 3000, "area_Å²": {"r²SCAN": 0.0184, "LDA": 0.0184, "PBE0": 0.0184, "ωB97M-V": 0.0184, "Hartree–Fock": 0.0185, "MP2": 0.0184, "CCSD(T)": 0.0184, "ZBL": 0.0172, "Kr–C": 0.0193, "Molière": 0.018}, "formulas'_errors_in_%_of_r²SCAN's_area": {"ZBL": -6.5, "Kr–C": 4.7, "Molière": -2.1}, "nuclear_stopping": {"He on N": {"energy_in_the_laboratory_eV": 3857, "eV_Å²": {"r²SCAN": 24.6, "ZBL": 23.0}}, "N on He": {"energy_in_the_laboratory_eV": 13498, "eV_Å²": {"r²SCAN": 85.9, "ZBL": 80.3}}}}]}, "electronic_states": {"about": "In r²SCAN. The screening is the energy as a share of the bare nuclei's repulsion. The spin is the excess of electrons with one spin over those with the other, or 2S. Where S² is well over S(S + 1), the determinant mixes several spin states, and its spin needn't be the true ground state's. Other methods' spins are given where their lowest configuration's differs. A dipole is positive if the second atom's end is. The next configuration's energy is over the lowest's, and is given only where one that was run lies within 1 eV. It has to differ in its numbers of σ, π, δ or φ electrons, or of doubly filled orbitals.", "values": [{"distance_Å": 0.05, "screening": 0.754, "electrons": "6 σ, 3 π", "spin": 1, "S²": 0.75, "highest_filled_level_eV": -10.74, "dipole_D": -0.09, "starts_tried": 4}, {"distance_Å": 0.07, "screening": 0.684, "electrons": "6 σ, 3 π", "spin": 1, "S²": 0.75, "highest_filled_level_eV": -10.55, "dipole_D": -0.19, "starts_tried": 5}, {"distance_Å": 0.1, "screening": 0.599, "electrons": "6 σ, 3 π", "spin": 1, "S²": 0.75, "highest_filled_level_eV": -10.13, "dipole_D": -0.4, "starts_tried": 5}, {"distance_Å": 0.125, "screening": 0.542, "electrons": "6 σ, 3 π", "spin": 1, "S²": 0.75, "highest_filled_level_eV": -9.75, "dipole_D": -0.59, "starts_tried": 5}, {"distance_Å": 0.15, "screening": 0.491, "electrons": "6 σ, 3 π", "spin": 1, "S²": 0.75, "highest_filled_level_eV": -9.43, "dipole_D": -0.79, "starts_tried": 5}, {"distance_Å": 0.2, "screening": 0.403, "electrons": "6 σ, 3 π", "spin": 1, "S²": 0.75, "highest_filled_level_eV": -8.97, "dipole_D": -1.13, "starts_tried": 5}, {"distance_Å": 0.25, "screening": 0.327, "electrons": "6 σ, 3 π", "spin": 1, "S²": 0.75, "highest_filled_level_eV": -8.7, "dipole_D": -1.43, "starts_tried": 5}, {"distance_Å": 0.3, "screening": 0.262, "electrons": "6 σ, 3 π", "spin": 1, "S²": 0.75, "highest_filled_level_eV": -8.5, "dipole_D": -1.68, "starts_tried": 5}, {"distance_Å": 0.35, "screening": 0.209, "electrons": "6 σ, 3 π", "spin": 1, "S²": 0.75, "highest_filled_level_eV": -8.31, "dipole_D": -1.89, "starts_tried": 5}, {"distance_Å": 0.4, "screening": 0.165, "electrons": "6 σ, 3 π", "spin": 1, "S²": 0.75, "highest_filled_level_eV": -8.12, "dipole_D": -2.08, "starts_tried": 5}, {"distance_Å": 0.45, "screening": 0.13, "electrons": "6 σ, 3 π", "spin": 1, "S²": 0.75, "highest_filled_level_eV": -7.93, "dipole_D": -2.23, "starts_tried": 5}, {"distance_Å": 0.5, "screening": 0.102, "electrons": "6 σ, 3 π", "spin": 1, "S²": 0.75, "highest_filled_level_eV": -7.73, "dipole_D": -2.36, "starts_tried": 5}, {"distance_Å": 0.6, "screening": 0.0644, "electrons": "6 σ, 3 π", "spin": 1, "S²": 0.75, "highest_filled_level_eV": -7.34, "dipole_D": -2.52, "starts_tried": 5}, {"distance_Å": 0.7, "screening": 0.0425, "electrons": "6 σ, 3 π", "spin": 1, "S²": 0.76, "highest_filled_level_eV": -6.98, "dipole_D": -2.56, "starts_tried": 5}, {"distance_Å": 0.8, "screening": 0.0306, "electrons": "6 σ, 3 π", "spin": 1, "S²": 0.76, "highest_filled_level_eV": -6.66, "dipole_D": -2.48, "starts_tried": 5}, {"distance_Å": 0.9, "screening": 0.0247, "electrons": "6 σ, 3 π", "spin": 1, "S²": 0.76, "highest_filled_level_eV": -6.4, "dipole_D": -2.31, "starts_tried": 5}, {"distance_Å": 1.0, "screening": 0.0221, "electrons": "6 σ, 3 π", "spin": 1, "S²": 0.76, "highest_filled_level_eV": -6.21, "dipole_D": -2.07, "starts_tried": 5}, {"distance_Å": 1.1, "screening": 0.0213, "electrons": "6 σ, 3 π", "spin": 1, "S²": 0.76, "highest_filled_level_eV": -6.08, "dipole_D": -1.81, "starts_tried": 6}, {"distance_Å": 1.2, "screening": 0.0214, "electrons": "6 σ, 3 π", "spin": 1, "S²": 0.76, "highest_filled_level_eV": -6.02, "dipole_D": -1.55, "next_configuration_eV": 0.9, "starts_tried": 8}, {"distance_Å": 1.3, "screening": 0.0209, "electrons": "7 σ, 2 π", "spin": 3, "S²": 3.75, "highest_filled_level_eV": -5.55, "dipole_D": -0.91, "spin_in_other_methods": {"LDA": 1, "ωB97M-V": 1}, "next_configuration_eV": 0.19, "starts_tried": 9}, {"distance_Å": 1.4, "screening": 0.0161, "electrons": "7 σ, 2 π", "spin": 3, "S²": 3.75, "highest_filled_level_eV": -6.34, "dipole_D": -0.76, "starts_tried": 7}, {"distance_Å": 1.5, "screening": 0.0123, "electrons": "7 σ, 2 π", "spin": 3, "S²": 3.75, "highest_filled_level_eV": -6.98, "dipole_D": -0.61, "starts_tried": 7}, {"distance_Å": 1.6, "screening": 0.00923, "electrons": "7 σ, 2 π", "spin": 3, "S²": 3.75, "highest_filled_level_eV": -7.47, "dipole_D": -0.48, "starts_tried": 7}, {"distance_Å": 1.8, "screening": 0.0051, "electrons": "7 σ, 2 π", "spin": 3, "S²": 3.75, "highest_filled_level_eV": -8.13, "dipole_D": -0.28, "starts_tried": 7}, {"distance_Å": 2.0, "screening": 0.00274, "electrons": "7 σ, 2 π", "spin": 3, "S²": 3.75, "highest_filled_level_eV": -8.49, "dipole_D": -0.17, "starts_tried": 7}, {"distance_Å": 2.2, "screening": 0.00144, "electrons": "7 σ, 2 π", "spin": 3, "S²": 3.75, "highest_filled_level_eV": -8.68, "dipole_D": -0.1, "starts_tried": 7}, {"distance_Å": 2.4, "screening": 0.000747, "electrons": "7 σ, 2 π", "spin": 3, "S²": 3.75, "highest_filled_level_eV": -8.78, "dipole_D": -0.06, "starts_tried": 7}, {"distance_Å": 2.6, "screening": 0.000389, "electrons": "7 σ, 2 π", "spin": 3, "S²": 3.75, "highest_filled_level_eV": -8.83, "dipole_D": -0.03, "starts_tried": 6}]}, "convergence_with_the_basis": [{"distance_Å": 0.05, "r²SCAN_eV": {"double_zeta": 3042.2, "triple_zeta": 3041.4, "quadruple_zeta": 3041.4}, "triple_over_quadruple_in_%": 0.0}, {"distance_Å": 0.25, "r²SCAN_eV": {"double_zeta": 265.1, "triple_zeta": 263.9, "quadruple_zeta": 263.7}, "triple_over_quadruple_in_%": 0.1}, {"distance_Å": 0.6, "r²SCAN_eV": {"double_zeta": 22.24, "triple_zeta": 21.63, "quadruple_zeta": 21.59}, "triple_over_quadruple_in_%": 0.2}, {"distance_Å": 1.3, "r²SCAN_eV": {"double_zeta": 3.258, "triple_zeta": 3.238, "quadruple_zeta": 3.235}, "triple_over_quadruple_in_%": 0.1}], "against_VASP": {"about": "How close VASP's PAW files can come. These are other runs than those above: r²SCAN without spin and with Fermi smearing of 0.3 eV, for the pair and its atoms, so that both codes treat spin and occupations alike. The values are free energies. VASP had its PBE-made files, a cubic box of 11 Å and the stated cutoff. Its error is against PySCF with all electrons, and includes those of its frozen cores, its overlapping spheres, its cutoff and its box, and that of PySCF's basis. The box's reached 3.5% in tests with Cs, at 3 eV. VASP's error is given as a percentage only where the all-electron repulsion is over 3 eV. A null is a run that didn't converge or finish, as VASP's may not where its spheres overlap far.", "values": [{"distance_Å": 0.25, "all_electrons_eV": 261.4, "VASP_eV": {"He and N at 400 eV": 282.8, "He_GW and N_h_GW at 900 eV": 257.8}, "error_in_%": {"He and N at 400 eV": 8.2, "He_GW and N_h_GW at 900 eV": -1.4}}, {"distance_Å": 0.3, "all_electrons_eV": 173.8, "VASP_eV": {"He and N at 400 eV": 194.7, "He_GW and N_h_GW at 900 eV": 172.9}, "error_in_%": {"He and N at 400 eV": 12.0, "He_GW and N_h_GW at 900 eV": -0.5}}, {"distance_Å": 0.35, "all_electrons_eV": 117.6, "VASP_eV": {"He and N at 400 eV": 135.4, "He_GW and N_h_GW at 900 eV": 118.1}, "error_in_%": {"He and N at 400 eV": 15.1, "He_GW and N_h_GW at 900 eV": 0.4}}, {"distance_Å": 0.4, "all_electrons_eV": 80.54, "VASP_eV": {"He and N at 400 eV": 94.41, "He_GW and N_h_GW at 900 eV": 81.91}, "error_in_%": {"He and N at 400 eV": 17.2, "He_GW and N_h_GW at 900 eV": 1.7}}, {"distance_Å": 0.45, "all_electrons_eV": 55.63, "VASP_eV": {"He and N at 400 eV": 65.72, "He_GW and N_h_GW at 900 eV": 57.25}, "error_in_%": {"He and N at 400 eV": 18.1, "He_GW and N_h_GW at 900 eV": 2.9}}, {"distance_Å": 0.5, "all_electrons_eV": 38.69, "VASP_eV": {"He and N at 400 eV": 45.62, "He_GW and N_h_GW at 900 eV": 40.06}, "error_in_%": {"He and N at 400 eV": 17.9, "He_GW and N_h_GW at 900 eV": 3.5}}, {"distance_Å": 0.6, "all_electrons_eV": 19.03, "VASP_eV": {"He and N at 400 eV": 21.85, "He_GW and N_h_GW at 900 eV": 19.56}, "error_in_%": {"He and N at 400 eV": 14.8, "He_GW and N_h_GW at 900 eV": 2.8}}, {"distance_Å": 0.7, "all_electrons_eV": 9.604, "VASP_eV": {"He and N at 400 eV": 10.6, "He_GW and N_h_GW at 900 eV": 9.712}, "error_in_%": {"He and N at 400 eV": 10.4, "He_GW and N_h_GW at 900 eV": 1.1}}, {"distance_Å": 0.8, "all_electrons_eV": 5.064, "VASP_eV": {"He and N at 400 eV": 5.407, "He_GW and N_h_GW at 900 eV": 5.078}, "error_in_%": {"He and N at 400 eV": 6.8, "He_GW and N_h_GW at 900 eV": 0.3}}, {"distance_Å": 0.9, "all_electrons_eV": 2.861, "VASP_eV": {"He and N at 400 eV": 2.999, "He_GW and N_h_GW at 900 eV": 2.869}}, {"distance_Å": 1.0, "all_electrons_eV": 1.765, "VASP_eV": {"He and N at 400 eV": 1.831, "He_GW and N_h_GW at 900 eV": 1.775}}, {"distance_Å": 1.1, "all_electrons_eV": 1.197, "VASP_eV": {"He and N at 400 eV": 1.224, "He_GW and N_h_GW at 900 eV": 1.203}}, {"distance_Å": 1.2, "all_electrons_eV": 0.889, "VASP_eV": {"He and N at 400 eV": 0.895, "He_GW and N_h_GW at 900 eV": 0.891}}, {"distance_Å": 1.3, "all_electrons_eV": 0.719, "VASP_eV": {"He and N at 400 eV": 0.719, "He_GW and N_h_GW at 900 eV": 0.718}}]}, "run_times": ["a free atom's levels in PySCF, in r²SCAN and then Hartree–Fock, to choose its frozen core, 2 runs (1 atoms): 2 s each on 16 vCPUs (AMD EPYC).", "all-electron runs of a free atom in PySCF: a search of its configurations in r²SCAN, and then LDA, PBE0, ωB97M-V, Hartree–Fock, MP2 and CCSD(T), 2 runs (1 atoms): 6 to 9 s each on 16 vCPUs (AMD EPYC).", "all-electron runs of the pair at each distance in PySCF: a search of its configurations in r²SCAN, and then LDA, PBE0, ωB97M-V, Hartree–Fock, MP2 and CCSD(T) (2 atoms): 60 s on 16 vCPUs (AMD EPYC).", "a search of the pair's configurations, in all-electron Hartree–Fock in PySCF (2 atoms): 10 s on 16 vCPUs (AMD EPYC).", "all-electron r²SCAN single points without spin in PySCF, of the pair and its atoms (2 atoms): 7 s on 16 vCPUs (AMD EPYC)."]}